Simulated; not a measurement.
{"formula": "V2O3", "space_group": "C2/c", "property": "electronic permittivity and Born charges", "method": {"name": "HSE06 perturbation theory, with the ions held, on the structure from r²SCAN+U (U = 1 eV on V), in its magnetic order and averaged over that order's domains", "program": "dft", "known_error": "In our tests of HSE06 on 15 magnetic insulators, beside four in which it gave no value or didn't finish, the electronic permittivity was typically 6% from the measured one, and no crystal's mean error was much over 10%, except in two compounds of Eu, whose values were 20 and 51% too high."}, "notes": ["The indices and the reflectance, at normal incidence, hold well below the gap and above the vibrations, and the polarisability is by Clausius and Mossotti's relation. A single permittivity is a mean over directions, and the single index and the reflectance follow from the mean electronic permittivity. The principal indices are listed lowest first, and the birefringence is their spread.", "Tensors have x along a and y in the plane of a and b, and a Born tensor is that of the atom at its site's listed position, with a row for each direction of the field. An element's sites are numbered in the structure's order.", "The structure's stability wasn't tested in HSE06.", "The remaining notes are on the crystal's structure and ground state.", "In our tests on oxides, the gap in r²SCAN with a U missed measured ones by 0.5 eV on average, and was about as often too wide as too narrow.", "r²SCAN+U can choose the wrong magnetic order, or give one to a crystal that really has none."], "caution": "Some of these results are doubtful; see the notes after them.", "structure": {"cell": {"a": 8.631, "b": 5.074, "c": 5.545, "beta": 123.34}, "sites": [["V", "8f", 0.0955, 0.2469, 0.0482], ["O", "4e", 0, 0.0696, 0.25], ["O", "8f", 0.1527, 0.4, 0.7579]], "relaxed_in": "r²SCAN+U (U = 1 eV on V)", "starting_structure": "a measured one from the Crystallography Open Database"}, "values": {"electronic_permittivity": 5.69, "refractive_index": 2.39, "principal_refractive_indices": [2.314, 2.386, 2.454], "birefringence": 0.14, "reflectance_below_the_gap": 0.168, "electronic_polarisability_Å3_per_formula_unit": 7.39, "electronic_permittivity_tensor": [[6.01, 0, 0.06], [0, 5.36, 0], [0.06, 0, 5.71]], "born_charges_e": [{"site": "V", "mean": 3.65, "tensor": [[3.99, -0.06, -0.06], [0.09, 3.33, -0.03], [-0.09, -0.46, 3.62]]}, {"site": "O1", "mean": -2.45, "tensor": [[-2.46, 0, 1.03], [0, -2.36, 0], [1.25, 0, -2.55]]}, {"site": "O2", "mean": -2.42, "tensor": [[-2.77, -0.09, -0.46], [-0.14, -2.15, 0.54], [-0.54, 0.62, -2.34]]}]}, "ground_state": {"method": "r²SCAN+U", "program": "dft", "energy_above_hull_meV_per_atom": 0, "magnetic_order": "antiferromagnetic", "kind_of_order_is_decided_in_this_method": false}, "notes_on_the_results": {"notes": ["Where the gap without exact exchange is narrow or closed, as it is here, HSE06's electronic permittivity can be far off.", "The remaining notes are on the crystal's structure and ground state.", "The magnetic order is undecided, since the states that were compared may fill their orbitals differently.", "Against the structure on which the magnetic orders were first compared, the lowest one's relaxation strains the crystal by up to 2.5% and shifts atoms by up to 0.07 Å."]}, "run_times": {"this_property": ["HSE06 single point (20 atoms, 48 k-points, spin-polarised): 14 min on 16 vCPUs (AMD EPYC).", "HSE06 DFPT permittivity and Born charges with their ground state (20 atoms, 48 k-points, spin-polarised): 2.1 h on 32 vCPUs (Intel Xeon).", "Together these used 70 vCPU-hours."]}}